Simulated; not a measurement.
{"formula": "SrNiPdO4", "space_group": "Imma", "property": "band gap", "method": {"name": "HSE06, without phonons or spin–orbit coupling", "program": "dft", "known_error": "In our tests on 44 magnetic insulators of 3d metals, HSE06 missed the measured gap, mostly an edge of absorption, by 0.7 eV on average, and was usually too wide."}, "notes": ["The least direct gap is taken within one spin.", "Coordinates of k are in the reciprocal axes of the conventional cell.", "The remaining notes are on the crystal's structure and ground state.", "r²SCAN+U can choose the wrong magnetic order, or give one to a crystal that really has none."], "caution": "The crystal's structure or ground state is in some doubt; see the notes after the results.", "structure": {"cell": {"a": 6.095, "b": 6.147, "c": 9.713}, "sites": [["Sr", "4e", 0, 0.25, 0.6364], ["Ni", "4c", 0.25, 0.25, 0.25], ["Pd", "4a", 0, 0, 0], ["O", "8h", 0, 0.0273, 0.208], ["O", "8i", 0.213, 0.25, 0.0241]], "relaxed_in": "r²SCAN+U (U = 2.4 eV on Ni)", "starting_structure": "a calculated one from the Alexandria database"}, "values": {"band_gap_eV": 1.68, "gap_type": "indirect", "valence_top_at": "Γ", "conduction_bottom_at": "zone-boundary point k = (0, 0, 1)", "least_direct_gap_eV": 2.07, "least_direct_gap_at": "zone-boundary point k = (0, 0, 1)", "sizes_of_the_largest_moments_within_atomic_spheres_μB": {"Ni": 1.71}}, "ground_state": {"method": "r²SCAN+U", "program": "dft", "energy_above_hull_meV_per_atom": 102, "band_gap_eV": 0.63, "magnetic_order": "ferromagnetic", "kind_of_order_is_decided_in_this_method": false}, "notes_on_the_results": {"notes": ["Both edges belong to the majority spin.", "The remaining notes are on the crystal's structure and ground state.", "The magnetic order is undecided, since the lowest states are too close to rank with confidence.", "The gap depends on the order: in r²SCAN+U and on the same k-points, another state, with opposed spins and no net moment, has a gap that is 0.13 eV wider."]}, "run_times": {"this_property": ["HSE06 single point with band energies (14 atoms, 48 k-points, bands at 6 k-points, spin-polarised): 42 s on 16 vCPUs (AMD EPYC)."]}}